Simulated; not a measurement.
{"formula": "Mg(OH)2", "space_group": "P-3m1", "property": "band gap under pressure", "method": {"name": "r²SCAN+rVV10, from cells of slightly less and more volume with the shape and atoms relaxed, at 0 K", "program": "dft", "known_error": "In our tests of r²SCAN on nine mostly stiff crystals without moments, the gap's dE/d ln V was on average 1.0 eV from the measured one and its dE/dP 7 meV per GPa, though a soft crystal's error per GPa can be many times that."}, "notes": ["Its molecules, chains or layers are only weakly bound to one another, so the modulus, and any slope per GPa, is rough.", "The remaining notes are on the crystal's structure and ground state.", "The gap in r²SCAN+rVV10 is typically 20 to 30% too narrow, by our tests."], "caution": "The crystal's structure or ground state is in some doubt; see the notes after the results.", "structure": {"cell": {"a": 3.134, "c": 4.612}, "sites": [["Mg", "1a", 0, 0, 0], ["O", "2d", "1/3", "2/3", 0.2249], ["H", "2d", "1/3", "2/3", 0.4333]], "relaxed_in": "r²SCAN+rVV10", "starting_structure": "a measured one from the Crystallography Open Database"}, "values": {"gap_slope_with_pressure_meV_per_GPa": 116, "gap_slope_with_log_volume_eV": -6.3, "least_direct_gap_slope_with_log_volume_eV": -6.3, "hydrostatic_bulk_modulus_GPa": 54.5}, "measured": ["The measured bulk modulus is 39.6 GPa, at room temperature, by x-ray diffraction under pressure, on a powder (Xia et al., American Mineralogist, 1998).", "A bulk modulus that is fitted to volumes under pressure depends on how fast the fit lets it rise with pressure, and can be off by several per cent. At room temperature it also tends to lie below its value at 0 K.", "Measured: bulk modulus 36.7 GPa (brucite (CdI2-type, trigonal), single crystal, 300 K, Brillouin spectroscopy)."], "ground_state": {"method": "r²SCAN+rVV10", "program": "dft", "energy_above_hull_meV_per_atom": 0, "band_gap_eV": 5.25, "magnetic_order": "none"}, "notes_on_the_results": {"notes": ["With 2% less and more volume (steps of 0.02 in ln V), and the shape and atoms relaxed, the pressure changes by +1.18 and −1.00 GPa, which is a bulk modulus of 54.5 GPa. Each 1% of volume changes a by 0.19% and c by 0.62%.", "The r²SCAN+rVV10 gap changes by +127 meV when squeezed and by −125 meV when stretched, so dE/d ln V is −6.30 eV and dE/dP is 115.6 meV per GPa.", "The gap stays direct, so the least direct gap has nearly the same slope.", "The remaining notes are on the crystal's structure and ground state.", "Learned potentials relaxed some other structures of this formula and put them higher, and DFT didn't calculate them, so one may still be lower."]}, "run_times": {"this_property": ["r²SCAN+rVV10 relaxation in a fixed cell, 5 runs (5 atoms, 1,176 k-points): from 6 s (1 step) to 11 s (5 steps) on 4 vCPUs (AMD EPYC), summing to 43 s.", "r²SCAN+rVV10 single point with band energies, 3 runs (5 atoms): from 6 s (288 k-points, bands at 74 k-points) to 6 s (245 k-points, bands at 68 k-points) on 4 vCPUs (AMD EPYC), summing to 18 s.", "Together these used 4.1 vCPU-minutes."]}}